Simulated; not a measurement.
{"formula": "Sc3I7Br", "space_group": "P3m1", "property": "band gap", "method": {"name": "HSE06, without phonons or spin–orbit coupling", "program": "dft", "known_error": "In our tests HSE06 and r²SCAN disagreed on which magnets are half-metals, as on Co₂MnSi and Co₂FeSi, and we have no test of one spin's gap against measurement."}, "notes": ["HSE06 exaggerates a metal's splitting of the spins, and can make a half-metal of one that really has no such gap, or no moments.", "The calculation keeps the crystal's symmetry, so it could miss a gap that needs orbitals or charges to order, or atoms to pair.", "The remaining notes are on the crystal's structure and ground state.", "Without a U, r²SCAN+rVV10 can turn an insulating oxide or halide with moments into a metal.", "r²SCAN+rVV10 can give a metal moments that are too large, or that the real one lacks, and can choose the wrong order."], "caution": "The crystal's structure or ground state is in some doubt; see the notes after the results.", "values": {"band_gap_eV": 0.0, "gap_of_one_spin_eV": 2.98, "sizes_of_the_largest_moments_within_atomic_spheres_μB": {"Sc": 0.22}}, "structure": {"cell": {"a": 8.14, "c": 6.771}, "sites": [["Sc", "3d", 0.169, 0.831, 0], ["I", "1a", 0, 0, 0.2555], ["I", "3d", 0.4988, 0.5012, 0.2508], ["I", "3d", 0.8337, 0.1663, 0.7544], ["Br", "1b", "1/3", "2/3", 0.777]], "relaxed_in": "r²SCAN+rVV10", "starting_structure": "a calculated one from the Alexandria database"}, "ground_state": {"method": "r²SCAN+rVV10", "program": "dft", "energy_above_hull_meV_per_atom": 15, "band_gap_eV": 0.0, "band_gap_with_spin_orbit_eV": 0.0, "magnetic_order": "ferromagnetic", "kind_of_order_is_decided_in_this_method": false}, "notes_on_the_results": {"notes": ["It is a half-metal in HSE06: the minority spin has a gap of 2.98 eV, with the Fermi level about 2.5 eV above the gap's lower edge.", "In r²SCAN+rVV10 it is a half-metal too.", "The remaining notes are on the crystal's structure and ground state.", "The magnetic order is undecided, since the lowest states are too close to rank with confidence.", "The ground state's Fermi level lies about 0.2 eV above a gap of about 1.8 eV, with 1 electron between them for every 11 atoms."]}, "run_times": {"this_property": ["HSE06 single point with band energies (11 atoms, 48 k-points, bands at 3 k-points, spin-polarised): 2.6 min on 16 vCPUs (Intel Xeon)."]}}